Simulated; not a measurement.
{"formula": "VRu5Ga4", "space_group": "P4/mmm", "property": "Mössbauer parameters", "of": {"nucleus": "99Ru"}, "method": {"name": "r²SCAN", "program": "dft", "known_error": "In our tests its isomer shifts missed 11 measured ones by 0.06 mm/s on average, of a range of 1.9."}, "notes": ["The parameters are for atoms at rest. Velocities are for the γ ray of 89.4 keV. The coupling is eQVzz, for the excited level's tabulated quadrupole moment Q of +231 mb (Stone, IAEA, INDC(NDS)-0833, 2021). A site's number counts its element's sites in the structure's order.", "The isomer shift is against Ru metal, from the density at the nucleus by a straight line that is fitted to the measured shifts of 11 sites. Four of those are complex ions, which we calculated in salts of our own choice. We haven't compared this nucleus's calculated couplings with measured ones."], "structure": {"cell": {"a": 3.003, "c": 14.919}, "sites": [["V", "1a", 0, 0, 0], ["Ru", "1d", 0.5, 0.5, 0.5], ["Ru", "2h", 0.5, 0.5, 0.0963], ["Ru", "2h", 0.5, 0.5, 0.2974], ["Ga", "2g", 0, 0, 0.2012], ["Ga", "2g", 0, 0, 0.3997]], "relaxed_in": "r²SCAN", "starting_structure": "a calculated one from the Alexandria database"}, "values": {"sites": {"Ru1": {"isomer_shift_mm_per_s": -0.59, "quadrupole_coupling_mm_per_s": -0.05, "Vzz_1e21_V_per_m2": -0.61, "asymmetry": 0, "Vzz_axis": "along c"}, "Ru2": {"isomer_shift_mm_per_s": -0.23, "quadrupole_coupling_mm_per_s": -0.36, "Vzz_1e21_V_per_m2": -4.61, "asymmetry": 0, "Vzz_axis": "along c"}, "Ru3": {"isomer_shift_mm_per_s": -0.59, "quadrupole_coupling_mm_per_s": 0.0, "Vzz_1e21_V_per_m2": 0.057, "asymmetry": 0, "Vzz_axis": "along c"}}, "mean_isomer_shift_mm_per_s": -0.45}, "ground_state": {"method": "r²SCAN", "program": "dft", "energy_above_hull_meV_per_atom": 33, "magnetic_order": "none"}, "notes_on_the_results": {"notes": ["At Ru1, a coarser mesh of k-points changes the quadrupole coupling by 0.01 mm/s.", "By Löwdin's projections, Ru1's d orbitals hold 7.54 electrons, and dxy + dx²−y² − (dxz + dyz)/2 − dz² is −0.05, with z along the axis of Vzz; Ru2's d orbitals hold 7.40 electrons, and dxy + dx²−y² − (dxz + dyz)/2 − dz² is −0.04, with z along the axis of Vzz; Ru3's d orbitals hold 7.54 electrons, and dxy + dx²−y² − (dxz + dyz)/2 − dz² is 0.00, with z along the axis of Vzz. These counts move charge from anions to cations, so they compare only between sites with like neighbours, and to about 0.03 electron. A positive imbalance makes Vzz more positive, but uneven p orbitals, which aren't counted, often outweigh it."]}, "run_times": {"this_property": ["r²SCAN single point with electric field gradients (10 atoms, 2,888 k-points): 18 s on 16 vCPUs (AMD EPYC).", "r²SCAN single point with electric field gradients (10 atoms, 1,350 k-points): 36 s on 4 vCPUs (AMD EPYC).", "r²SCAN single point (10 atoms, 676 k-points): 27 s on 4 vCPUs (AMD EPYC).", "Together these used 9.0 vCPU-minutes."]}}